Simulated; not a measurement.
{"formula": "Fe2CrO5", "space_group": "C2/c", "property": "effective masses", "method": {"name": "r²SCAN+U without spin–orbit coupling or phonons, as the bare bands' conductivity masses, averaged over each edge's carriers at 300 K", "program": "The DFT code and BoltzTraP2 26.3.1"}, "notes": ["A carrier's mass is the harmonic mean over directions.", "The distance to the next band is the least at one k-point, among the states within 0.1 eV of the edge.", "The moments are held in their order, which a real crystal may have lost at 300 K. Another order, even of nearly the same energy, can halve or double a heavy mass.", "Values are capped at 50 mₑ. A heavier mass is only rough, and the interpolation's noise can make it far too light.", "These masses can depend strongly on the U, and with the same U two codes differed by a quarter in one of our tests. Real carriers in such a crystal may hop as small polarons, which are left out.", "The remaining notes are on the crystal's structure and ground state.", "In our tests on oxides, the gap in r²SCAN with a U missed measured ones by 0.5 eV on average, and was about as often too wide as too narrow.", "r²SCAN+U can choose the wrong magnetic order, or give one to a crystal that really has none."], "caution": "Some of these results are doubtful; see the notes after them.", "structure": {"cell": {"a": 10.063, "b": 5.015, "c": 6.918, "beta": 111.61}, "sites": [["Fe", "8f", 0.1343, 0.4916, 0.2289], ["Cr", "4a", 0, 0, 0], ["O", "4e", 0, 0.8217, 0.25], ["O", "8f", 0.0833, 0.3359, 0.4531], ["O", "8f", 0.18, 0.1445, 0.145]], "relaxed_in": "r²SCAN+U (U = 2.5 eV on Fe and 1 eV on Cr)", "starting_structure": "a calculated one from the Alexandria database"}, "values": {"electron_mass_mₑ": 24, "electron_masses_by_direction_mₑ": {"at 5° from [101]": 12, "at 17° from [10−1]": 33, "along b": "over 50"}, "electron_density_of_states_mass_mₑ": 16, "effective_density_of_conduction_states_at_300_K_per_cm3": 1.6e+21, "distance_to_the_next_conduction_band_of_its_spin_eV": 0.0, "hole_mass_mₑ": 5.2, "hole_masses_by_direction_mₑ": {"along b": 3.3, "at 10° from the normal to the ab plane": 5.0, "at 10° from a": 14}, "hole_density_of_states_mass_mₑ": 6.4, "effective_density_of_valence_states_at_300_K_per_cm3": 4.1e+20, "distance_to_the_next_valence_band_of_its_spin_eV": 0.0}, "ground_state": {"method": "r²SCAN+U", "program": "dft", "energy_above_hull_meV_per_atom": 60, "magnetic_order": "antiferromagnetic"}, "notes_on_the_results": {"notes": ["Electrons: 12.5 mₑ at 5° from [101], 32.9 at 17° from [10−1] and 61 along b, with a harmonic mean of 23.6. Their density-of-states mass, with all bands and valleys, is 16.2 mₑ. At the edge's own wavevector, the next band of its spin lies 0.07 eV higher. Among the states within 0.1 eV of the edge, that vertical distance falls to zero.", "The gap of these bands, 0.68 eV, is well under HSE06's, 2.00, but HSE06 can overstate the gaps of such compounds, so either may be the nearer.", "The magnetic cell is twice as large as the crystal's primitive cell. That folds the bands, so the next band can be the same one, brought from another wavevector.", "The remaining notes are on the crystal's structure and ground state.", "Learned potentials relaxed some other structures of this formula and put them higher, and DFT didn't calculate them, so one may still be lower.", "In its magnetic order, a distortion shifts atoms by up to 0.03 Å, which is averaged out in the structure that is given."], "on_the_method": {"known_error": "We have no test on magnets or on bands as narrow as its electrons' and holes', whose masses depend strongly on the functional and the U, and whose real carriers often hop as small polarons."}}, "run_times": {"this_property": ["r²SCAN+U single point with band energies, 5 runs (32 atoms, 120 k-points, spin-polarised): from 37 s (bands at 31 k-points) to 4.2 min (bands at 320 k-points) on 16 vCPUs (AMD EPYC), summing to 12 min.", "BoltzTraP2, band interpolation and Boltzmann transport (32 atoms, 14 bands, 319 irreducible k-points): 8 s on 4 vCPUs (AMD EPYC).", "Together these used 3.3 vCPU-hours."]}}